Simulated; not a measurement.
{"formula": "C8H17N5O5Zn", "space_group": "C2", "property": "relaxed structure and formation energy", "method": {"name": "r²SCAN+rVV10", "program": "dft", "known_error": "On molecular and organic crystals with hydrogen in our tests, none with a Hubbard U, it put 14 formation energies 0.1 eV per atom below their measured enthalpies, and made volumes 5% too small, on average. Its competing phases and elements may have used any of our builds. Put on one zero, their energies agreed within 0.13 meV per atom in nine of ten, but about one magnetic run in fifty ended in another state."}, "notes": ["The hull is built from a list of measured and predicted phases of these elements, in the same method. Most of those were relaxed by a learned potential and then loosely by DFT, which in a few left the potential's cell as it was.", "The formation energy leaves out zero-point energy, which matters with so much hydrogen.", "The cohesive energy is relative to free atoms, and not to free molecules.", "An organic compound can lie far above the hull and still keep, since its bonds change only over high barriers.", "The groups are judged by their atoms' distances, and leave out bonds to metals.", "A label such as C1 counts that element's sites, in the structure's order.", "The formation energy is relative to hcp Zn, graphite, O₂ molecules, N₂ molecules and H₂ molecules.", "Our list of phases has no other structure of this formula, so none was compared.", "In a crystal of molecules, the gap in r²SCAN+rVV10 was typically 35 to 45% narrower than by G₀W₀ in our tests."], "structure": {"cell": {"a": 22.652, "b": 7.621, "c": 6.969, "beta": 90.53}, "sites": [["Zn", "4c", 0.0715, 0.0053, 0.2348], ["C", "4c", 0.05, 0.3913, 0.2015], ["C", "4c", 0.1108, 0.4349, 0.1384], ["C", "4c", 0.1461, 0.2819, 0.0591], ["C", "4c", 0.1595, 0.8735, 0.9909], ["C", "4c", 0.1859, 0.2002, 0.3762], ["C", "4c", 0.1938, 0.0006, 0.1182], ["C", "4c", 0.2183, 0.9033, 0.2953], ["C", "4c", 0.218, 0.0399, 0.4582], ["O", "4c", 0.0075, 0.8536, 0.7739], ["O", "4c", 0.0877, 0.9093, 0.4926], ["O", "4c", 0.1033, 0.8655, 0.0154], ["O", "4c", 0.1347, 0.6113, 0.5858], ["O", "4c", 0.1876, 0.7785, 0.8801], ["N", "4c", 0.0086, 0.5084, 0.2436], ["N", "4c", 0.0282, 0.2298, 0.2267], ["N", "4c", 0.0278, 0.2483, 0.7143], ["N", "4c", 0.0389, 0.4148, 0.7049], ["N", "4c", 0.1556, 0.1385, 0.1986], ["H", "4c", 0.001, 0.7233, 0.2339], ["H", "4c", 0.0399, 0.8636, 0.8677], ["H", "4c", 0.0549, 0.914, 0.5838], ["H", "4c", 0.1055, 0.7897, 0.5144], ["H", "4c", 0.1076, 0.5362, 0.0277], ["H", "4c", 0.1025, 0.5337, 0.6286], ["H", "4c", 0.1239, 0.2272, 0.9325], ["H", "4c", 0.1344, 0.4958, 0.2592], ["H", "4c", 0.1533, 0.6589, 0.7036], ["H", "4c", 0.1535, 0.2556, 0.4744], ["H", "4c", 0.1894, 0.3323, 0.0154], ["H", "4c", 0.19, 0.7918, 0.3298], ["H", "4c", 0.1956, 0.988, 0.5835], ["H", "4c", 0.2174, 0.3028, 0.3376], ["H", "4c", 0.2299, 0.0591, 0.0359], ["H", "4c", 0.2371, 0.5744, 0.5003], ["H", "4c", 0.2378, 0.3517, 0.7327]], "relaxed_in": "r²SCAN+rVV10", "before_relaxation": {"source": "a measured one from the Crystallography Open Database", "space_group": "C2", "cell": {"a": 22.757, "b": 7.699, "c": 7.262, "beta": 90.95}, "sites": [["Zn", "4c", 0.0709, 0, 0.2324], ["C", "4c", 0.0474, 0.3839, 0.205], ["C", "4c", 0.1083, 0.431, 0.1483], ["C", "4c", 0.1443, 0.283, 0.0713], ["C", "4c", 0.1593, 0.8821, 0.9936], ["C", "4c", 0.1863, 0.1978, 0.3717], ["C", "4c", 0.1933, 0.0038, 0.1213], ["C", "4c", 0.2178, 0.9049, 0.29], ["C", "4c", 0.2194, 0.0386, 0.4463], ["O", "4c", 0.0061, 0.8481, 0.7808], ["O", "4c", 0.0856, 0.924, 0.4882], ["O", "4c", 0.1034, 0.8703, 0.0193], ["O", "4c", 0.1321, 0.629, 0.5949], ["O", "4c", 0.1869, 0.7962, 0.8814], ["N", "4c", 0.0059, 0.4997, 0.2432], ["N", "4c", 0.0272, 0.2232, 0.2281], ["N", "4c", 0.0292, 0.2391, 0.7166], ["N", "4c", 0.0412, 0.4039, 0.7077], ["N", "4c", 0.1547, 0.1381, 0.2023], ["H", "4c", 0.0007, 0.7429, 0.228], ["H", "4c", 0.0349, 0.8554, 0.854], ["H", "4c", 0.0636, 0.9594, 0.571], ["H", "4c", 0.0988, 0.8284, 0.525], ["H", "4c", 0.1056, 0.5219, 0.0561], ["H", "4c", 0.1072, 0.5584, 0.628], ["H", "4c", 0.1243, 0.2378, 0.9625], ["H", "4c", 0.1292, 0.4785, 0.2543], ["H", "4c", 0.1471, 0.6774, 0.689], ["H", "4c", 0.1587, 0.2402, 0.4616], ["H", "4c", 0.182, 0.3283, 0.0332], ["H", "4c", 0.1926, 0.8079, 0.3205], ["H", "4c", 0.2002, 0.9929, 0.5545], ["H", "4c", 0.2135, 0.2904, 0.343], ["H", "4c", 0.2254, 0.0591, 0.0548], ["H", "4c", 0.2404, 0.5686, 0.5209], ["H", "4c", 0.243, 0.3613, 0.7335]]}}, "values": {"formation_energy_eV_per_atom": -0.439, "energy_above_hull_meV_per_atom": 160, "cohesive_energy_eV_per_atom": 4.36, "band_gap_eV": 4.67, "gap_is_direct": false, "least_direct_gap_eV": 4.68, "density_g_per_cm3": 1.81, "volume_Å3_per_atom": 8.35, "magnetic_order": "none", "covalent_groups_of_non_metals_per_formula_unit": {"C8H11N5O2": 1, "H2O": 3}, "dimensions_of_bonding": 0, "is_polar": true, "nearest_neighbours_Å": {"O–H": 0.98, "C–H": 1.09, "C–O": 1.24, "N–N": 1.3, "C–N": 1.33, "Zn–O": 1.97}, "neighbours": {"Zn": "3 O (1 at 1.97, 1 at 2.00 and 1 at 2.13 Å) and 2 N at 1.97 and 2.18 Å [ZnO₃N₂ trigonal bipyramid]", "C1": "2 N at 1.33 and 1.34 Å (109° apart) and 1 C at 1.49 Å", "C2, C7 and C8": "2 H at 1.09 to 1.10 Å (106 to 108° apart) and 2 C at 1.49 to 1.54 Å (C–C–C 105 to 115°)", "C3 and C5": "2 H at 1.09 to 1.10 Å (108 to 109° apart), 1 N at 1.48 Å and 1 C at 1.52 to 1.53 Å (N–C–C 106 to 114°)", "C4": "2 O at 1.24 and 1.29 Å (125° apart) and 1 C at 1.52 Å", "C6": "1 H at 1.10 Å, 1 N at 1.47 Å and 2 C at 1.52 and 1.54 Å", "O1 and O2": "2 H at 0.98 to 1.01 Å (104 to 105° apart) and 1 Zn at 1.97 to 2.13 Å", "O3": "1 C at 1.29 Å and 1 Zn at 2.00 Å (C–O–Zn 116°)", "O4": "2 H at 0.99 Å (106° apart)", "O5": "1 C at 1.24 Å", "N1": "1 C at 1.33 Å and 1 N at 1.34 Å (C–N–N 106°)", "N2": "1 C at 1.34 Å, 1 N at 1.34 Å (C–N–N 107°) and 1 Zn at 1.97 Å", "N3 and N4": "2 N at 1.30 to 1.34 Å (108 to 110° apart)", "N5": "3 C (1 at 1.47 and 2 at 1.48 Å) and 1 Zn at 2.18 Å", "H1": "1 O at 1.01 Å, facing 1 N at 1.65 Å (O–H···N 175°)", "H2 and H3": "1 O at 0.98 Å, facing 1 O at 1.76 to 1.77 Å (O–H···O 160 to 173°)", "H4 and H9": "1 O at 0.99 to 1.01 Å, facing 1 O at 1.59 to 1.71 Å (O–H···O 168 to 170°)", "H5, H7, H8, H10, H11, H12, H13, H14, H15, H16 and H17": "1 C at 1.09 to 1.10 Å", "H6": "1 O at 0.99 Å, facing 1 N at 1.79 Å (O–H···N 174°)"}, "lowest_mixture_of_other_formulas": [{"formula": "NH4CH2O2N", "space_group": "Ibam", "share_of_atoms": 0.458, "formation_energy_eV_per_atom": -0.731, "structure_is_from": "the Materials Project"}, {"formula": "NH3·H2O", "space_group": "Pbca", "share_of_atoms": 0.194, "formation_energy_eV_per_atom": -0.675}, {"formula": "C", "share_of_atoms": 0.181}, {"formula": "NH3", "space_group": "P2_13", "share_of_atoms": 0.111, "formation_energy_eV_per_atom": -0.365, "structure_is_from": "the Materials Project"}, {"formula": "ZnO", "space_group": "P6_3mc", "share_of_atoms": 0.056, "formation_energy_eV_per_atom": -1.665, "structure_is_from": "the Materials Project"}], "energy_above_that_mixture_meV_per_atom": 160}, "measured": ["Measured at an unlisted temperature: a = 22.757 Å, b = 7.699 Å, c = 7.262 Å and β = 90.95° (Inorganic Chemistry, 2013; COD 4335894). The relaxed volume is 5.4% smaller. In the measured cell, the relaxed fractional coordinates put every atom but H within 0.16 Å of its measured place, and every H within 0.41 Å. A measured place of H is often rough, above all where it was found with X-rays, which hardly see H and put it too near the atom that it is bonded to."], "notes_on_the_results": {"notes": ["DFT reaches this structure both by itself and after a learned potential has taken the relaxation's first steps. No distortion of lower symmetry was looked for, except any that an order of spins or orbitals brings, so the crystal may be unstable against one.", "Its volume ends 5% smaller than in the measured structure from which it began. The calculation leaves out thermal and zero-point expansion.", "The strongest bonds, judged by their lengths, form separate ZnC₈O₄N₅H₁₅ and H₂O groups, and the shortest contact between those is O–H at 1.59 Å. Between atoms other than H it is O–O at 2.59 Å.", "No moments survive from a start with parallel spins.", "The band gap is indirect, from the zone-boundary point k = (0, 0, 0.5) to the zone-boundary point k = (0.5, 0.5, 0). The least direct gap lies at the zone-boundary point k = (1, 0, 0). Here k is in the reciprocal axes of the conventional cell."]}, "run_times": {"relaxation_and_ground_state": ["The learned potential PET-MAD, first guess at the structure, which DFT may not use (72 atoms): 63 s on 4 vCPUs (AMD EPYC).", "r²SCAN+rVV10 single point, 2 runs (72 atoms, spin-polarised): 14 s (15 k-points) and 34 s (18 k-points) on 16 vCPUs.", "r²SCAN+rVV10 relaxation, 4 runs (72 atoms): from 10 s (15 k-points, 3 steps) to 41 s (15 k-points, 12 steps) on 16 vCPUs, summing to 2.1 min.", "r²SCAN+rVV10 single point with band energies, 3 runs (72 atoms, 18 k-points): from 13 s (bands at 10 k-points) to 47 s (bands at 48 k-points) on 16 vCPUs, summing to 81 s.", "Together these used 72 vCPU-minutes."]}}